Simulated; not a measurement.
{"formula": "Ca2MnSbO6", "space_group": "P2_1/m", "property": "Bader charges", "method": {"name": "r²SCAN+U (U = 1.7 eV on Mn), with Bader's analysis of the density", "program": "our DFT code", "known_error": "In our tests on over 100 crystals, our DFT code's and VASP's mean charges of an element differed by 0.01 e in the median, and by about 0.3 e at most, in perchlorates, where our DFT code's match a calculation with all the electrons."}, "notes": ["Sites are numbered by element in the order of the structure's list, and are given only where an element's atoms differ by 0.05 e or more.", "A Bader charge is not an oxidation state: in a salt it's usually smaller, and in an alloy it also counts how the atoms share the space.", "Our own script averages the atoms' charges, and gives any maximum of the density on a bond between two like atoms of a non-metal or metalloid to those atoms.", "The values leave out spin–orbit coupling.", "The remaining notes are on the crystal's structure and ground state.", "A real form can lie above another if it is made at high pressure or temperature. DFT can also misrank two forms, as r²SCAN puts rutile above anatase, and hcp Co above bcc.", "In our tests on oxides, the gap in r²SCAN with a U missed measured ones by 0.5 eV on average, and was about as often too wide as too narrow.", "r²SCAN+U can choose the wrong magnetic order, or give one to a crystal that really has none."], "structure": {"cell": {"a": 5.525, "b": 7.615, "c": 5.613, "beta": 93.96}, "sites": [["Ca", "2e", 0.0205, 0.25, 0.56], ["Ca", "2e", 0.5081, 0.25, 0.0388], ["Mn", "2a", 0, 0, 0], ["Sb", "2d", 0.5, 0, 0.5], ["O", "2e", 0.6018, 0.25, 0.4625], ["O", "2e", 0.9194, 0.25, 0.9653], ["O", "4f", 0.1977, 0.0473, 0.2966], ["O", "4f", 0.32, 0.0497, 0.7787]], "relaxed_in": "r²SCAN+U (U = 1.7 eV on Mn)", "starting_structure": "a calculated one from the Materials Project"}, "values": {"mean_charges_e": {"Ca": 1.61, "Mn": 1.84, "Sb": 3.06, "O": -1.35}, "charges_of_unlike_sites_e": {"O1": -1.38, "O2": -1.29, "O3": -1.34, "O4": -1.38}, "mean_basin_volumes_Å3": {"Ca": 11.4, "Mn": 8.1, "Sb": 8.7, "O": 13.0}}, "ground_state": {"method": "r²SCAN+U", "program": "our DFT code", "energy_above_hull_meV_per_atom": 14, "magnetic_order": "antiferromagnetic"}, "notes_on_the_results": {"notes": ["The remaining notes are on the crystal's structure and ground state.", "Another structure of this formula, one from the Materials Project in space group P-1, lies 13 meV per atom below the crystal."]}, "run_times": {"this_property": ["Our DFT code, r²SCAN+U single point with Bader charges (40 atoms, 84 k-points, spin-polarised): 73 s on 16 vCPUs (AMD EPYC)."]}}